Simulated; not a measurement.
{"material": "CoSn₃", "family": "compounds of solder joints and wire bonds", "design": {"compound": "CoSn3", "pad": "Co", "solder": "Sn"}, "formula": "CoSn3", "started_from": "a structure of the plain compound from a list of calculated crystals, which a learned potential may have relaxed", "space_group_of_that_start": "I4_1/acd", "method": "r²SCAN, at 0 K, with the cell and atoms relaxed and without spin–orbit coupling", "check_against_measurements": {"summary": "For plain compounds the change of volume passed its check against diffraction, where differences between two missed by 1.6 percentage points (root mean square, 106 crystals), or 2.1 for those of Fe and Co (19). Differences in the heat missed calorimetry's by 11 kJ for each mole of atoms on 44 crystals, and by 9 on 8 of Fe and Co. Young's modulus was compared with measurements on 15, one of them calculated in another structure, while Fe₃Al, tried later, gave no value. The energy above rivals is unchecked.", "properties": {"change of volume": {"bar": "met", "least_change_taken_as_resolved": "2.2 percentage points"}, "heat of reaction": {"bar": "missed, with an error in a change of 11 kJ for each mole of atoms, against a bar of 8 and 27 for predicting no change", "least_change_taken_as_resolved": "11.1 kJ/mol of atoms"}, "Young's modulus": {"bar": "missed, with an error in a ratio of a factor of 1.33, against a bar of 1.22 and 1.58 for predicting no change", "least_change_taken_as_resolved": "34%"}}}, "warnings": "The compound is in the lowest of the ordered structures that were tried, which isn't always the one that is known, and it may form only when hot or under pressure. Most measured compounds of Cu, Ni, Fe and Co give out more heat than is calculated, so a positive heat needn't mean that one doesn't form. The rivals are the elements and a list of binary compounds, calculated in the same way, with no solid solutions or ternary compounds. Phonons aren't tested.", "volume_change_on_forming_from_the_solid_elements_percent": -11.57, "heat_of_formation_kJ_per_mole_of_atoms": -0.29, "energy_above_its_rivals_kJ_per_mole_of_atoms": 0.29, "rivals_lowest_mixture_by_shares_of_the_atoms": {"Sn": 0.5, "CoSn": 0.5}, "largest_move_of_an_atom_on_relaxing_angstrom": 0.09, "largest_strain_of_the_cells_shape_percent": 0.4, "passes_the_test_of_stability": true, "test_of_stability": "On relaxing, no atom moves by over 0.6 Å and the cell's shape strains by at most 12%. The crystal also lies at most 5 kJ for each mole of atoms above its rivals, or, if the compound without additives already lies above its own rivals, at most 5 kJ more than that.", "volume_cubic_angstrom_per_atom": 20.63, "density_g_per_cm3": 8.352, "structure_before_relaxing": {"cell_angstrom": [[-3.1506, 3.1506, 17.0481], [3.1506, -3.1506, 17.0481], [3.1506, 3.1506, -17.0481]], "symbols": ["Co", "Co", "Co", "Co", "Co", "Co", "Co", "Co", "Sn", "Sn", "Sn", "Sn", "Sn", "Sn", "Sn", "Sn", "Sn", "Sn", "Sn", "Sn", "Sn", "Sn", "Sn", "Sn", "Sn", "Sn", "Sn", "Sn", "Sn", "Sn", "Sn", "Sn"], "fractional_positions": [[0.96015, 0.96015, 0.0], [0.28985, 0.78985, 0.5], [0.53985, 0.53985, 0.0], [0.71015, 0.21015, 0.5], [0.78985, 0.28985, 0.5], [0.46015, 0.46015, -0.0], [0.21015, 0.71015, 0.5], [0.03985, 0.03985, 0.0], [0.91459, 0.91459, 0.32917], [0.58541, 0.58541, 0.67083], [0.33541, 0.16459, 0.5], [0.66459, 0.83541, 0.5], [0.83541, 0.33541, 0.17083], [0.16459, 0.66459, 0.82917], [0.41459, 0.08541, -0.0], [0.08541, 0.41459, -0.0], [0.48518, 0.84756, 0.99804], [0.84953, 0.48715, 0.00196], [0.76482, 0.26285, 0.86238], [0.40047, 0.90244, 0.13762], [0.65244, 0.01482, 0.00196], [0.01285, 0.65047, 0.99804], [0.23715, 0.73518, 0.13762], [0.59756, 0.09953, 0.86238], [0.26482, 0.40244, 0.50196], [0.90047, 0.76285, 0.49804], [0.98518, 0.98715, 0.63762], [0.34953, 0.34756, 0.36238], [0.09756, 0.23518, 0.49804], [0.73715, 0.59953, 0.50196], [0.51285, 0.51482, 0.36238], [0.15244, 0.15047, 0.63762]]}, "structure_after_relaxing": {"cell_angstrom": [[-3.1177, 3.1177, 16.9793], [3.1177, -3.1177, 16.9793], [3.1177, 3.1177, -16.9793]], "symbols": ["Co", "Co", "Co", "Co", "Co", "Co", "Co", "Co", "Sn", "Sn", "Sn", "Sn", "Sn", "Sn", "Sn", "Sn", "Sn", "Sn", "Sn", "Sn", "Sn", "Sn", "Sn", "Sn", "Sn", "Sn", "Sn", "Sn", "Sn", "Sn", "Sn", "Sn"], "fractional_positions": [[0.96, 0.96, 0.0], [0.29, 0.79, 0.5], [0.54, 0.54, -0.0], [0.71, 0.21, 0.5], [0.79, 0.29, 0.5], [0.46, 0.46, -0.0], [0.21, 0.71, 0.5], [0.04, 0.04, -0.0], [0.91301, 0.91301, 0.32601], [0.58699, 0.58699, 0.67399], [0.33699, 0.16301, 0.5], [0.66301, 0.83699, 0.5], [0.83699, 0.33699, 0.17399], [0.16301, 0.66301, 0.82601], [0.41301, 0.08699, -0.0], [0.08699, 0.41301, -0.0], [0.47722, 0.85924, 1.00142], [0.85782, 0.4758, -0.00142], [0.77278, 0.2742, 0.88202], [0.39218, 0.89076, 0.11798], [0.64076, 0.02278, -0.00142], [0.0242, 0.64218, 1.00142], [0.2258, 0.72722, 0.11798], [0.60924, 0.10782, 0.88202], [0.27278, 0.39076, 0.49858], [0.89218, 0.7742, 0.50142], [0.97722, 0.9758, 0.61798], [0.35782, 0.35924, 0.38202], [0.10924, 0.22722, 0.50142], [0.7258, 0.60782, 0.49858], [0.5242, 0.52278, 0.38202], [0.14076, 0.14218, 0.61798]]}, "hill_moduli_GPa": {"young": 123.7, "bulk": 77.6, "shear": 50.1}, "elastic_constants_in_the_relaxed_structures_axes_GPa": [[174.6, 48.7, 34.7, 0.0, 0.0, 0.0], [48.7, 174.6, 34.7, 0.0, 0.0, 0.0], [34.7, 34.7, 125.5, 0.0, 0.0, 0.0], [0.0, 0.0, 0.0, 43.9, -0.0, -0.0], [0.0, 0.0, 0.0, -0.0, 43.9, 0.0], [0.0, 0.0, 0.0, -0.0, 0.0, 47.2]], "elasticity": "Voigt order xx, yy, zz, yz, xz, xy, with engineering shears, from stresses under strains of about 1% with the atoms relaxed. The moduli are Hill's means for random grains.", "run_times": ["r²SCAN relaxation of the cell, 2 runs (32 atoms): 393 to 547 s each on 16 vCPUs (AMD EPYC, Intel Xeon).", "r²SCAN relaxation in a strained cell, 3 runs (32 atoms): 321 to 473 s each on 60 vCPUs (AMD EPYC).", "r²SCAN relaxation in a strained cell, 3 runs (32 atoms): 512 to 591 s each on 16 vCPUs (AMD EPYC, Intel Xeon).", "r²SCAN bands in the DFT code (32 atoms): 81 s on 16 vCPUs (AMD EPYC)."]}